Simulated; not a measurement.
{"property": "XPS core-level shifts at a defect", "host": "monoclinic ZrO₂", "formula": "ZrO2", "space_group": "P2_1/c", "defect": "an interstitial C", "symbol": "C_i(+4)", "charge": 4, "series": ["Core-level shifts of the host's atoms around an interstitial guest in monoclinic ZrO₂"], "method": "Every value is calculated by DFT, and not measured, in the plane-wave PAW program VASP 6.6.1. The cell has 144 sites, on a lattice from r²SCAN in our DFT code, with one mean-value k-point, a cutoff of 410 eV and the PAW files C, O and Zr_sv. The start is the lowest state of this charge in an earlier search of many sites, shapes and spins, in r²SCAN and HSE06. Its relaxation is in the meta-GGA r²SCAN, as a closed shell. That state's bonds, charges and core levels are used to choose at most three atoms, within 5.5 Å of the defect. On that structure, r²SCAN, the screened hybrid HSE06 and the GGA PBEsol give each one's binding energy as the difference of two total energies (ΔSCF), without and with a whole core hole. Its electron leaves the cell, the valence electrons relax, and the atoms and the other core electrons are held. The hole has no spin, and there is no spin–orbit coupling. Such an energy holds a constant of the PAW file, so only its shift is given, from a reference in the same supercell. Our own code aligns each cell with the perfect one by its far atoms' core levels, and takes out the potential of a charged defect's images, as Kumagai and Oba's point charges (Phys. Rev. B 89, 195205) in the crystal's calculated static permittivity. Bader charges are from critic2, with the smooth valence density summed in the whole density's basins, so they can differ from all-electron ones. The warm-ups start from neutral atoms' density, which in a charged cell draws a harmless warning from VASP's mixer (BRMIX).", "definitions": "A positive shift is to a higher binding energy. It's that between two peaks of one sample, with one Fermi level, in the limit of few defects. A defect that moves the Fermi level also moves all the peaks together, which isn't counted. A charged defect's own potential is counted, with no screening by free carriers or by a nearby defect of the other sign. The initial-state part is from the Kohn–Sham core level in the ground state, and the screening part is the rest, which is negative where the electrons screen the hole better than at the reference. The final state is the one that an SCF with a closed shell reached, and there are no satellites, widths or intensities. Few atoms lie beside a dilute defect, so a shift doesn't show that its peak could be seen. A small v is a vacancy.", "lab_check": "This method missed its lab check, whose mark was a mean miss of 25%. On 36 shifts of a host's atom with one or two known bonds changed, r²SCAN's mean miss was 0.63 eV, or 56% of the measured shifts' mean size (59% in HSE06 and 52% in PBEsol). Of the 34 that were measured at 0.3 eV or more, it gave 33 the right sign and 1 almost no shift, but it gave the smaller shift of Si–H in silicon the wrong sign. All are lines of O, C, Si, Ge or As, so no metal's line was checked, and none was measured at a lone defect in a bulk crystal. They are of the same bond at a surface, at an interface or in a film, where its strain, screening and charge differ. Our shift was too large in 13 of the 14 where our defect was charged (mostly O–H), and too small in 15 of the 22 where it was neutral. On 6 shifts between two forms of a guest, mostly in heavily doped or implanted samples, r²SCAN's mean miss was 2.55 eV (89%), with every sign right. Most of that miss is from two shifts in SiO₂ between forms of opposite charge, which it made about 2.5 times too large.", "known_error": "In our tests in r²SCAN, a cell about twice as large moved 35 shifts at 16 charged defects by a mean 0.02 eV (1.5% of their mean size) and at most 0.08, and 12 shifts at 6 neutral ones by a mean 0.04 eV (6%) and at most 0.15, at a deep defect in silicon. A cutoff of 600 eV with harder PAW files for the light elements moved 20 shifts by a mean 0.01 eV (0.7%). Like atoms' core levels in the perfect cells differ by up to 0.04 eV, and mostly by under 0.01, so a shift of under 0.1 eV means little. Searching 47 defects again, with three times the random moves, found a state that was over 0.1 eV lower at 5 of their 154 stable charges (3%), all in oxides.", "notes": ["C's own line isn't given, as this defect is the reference for C's other forms in this crystal."], "lines": [{"line": "O 1s", "atom": "O4", "which": "the O whose bonds the defect changes most, or one of several such, which is on or near a site of its own, 1.3 Å from the nearest part of the defect", "neighbours_in_r²SCAN": "1 C at 1.29 Å and 3 Zr at 2.28 to 2.39 Å", "Bader_charge_in_r²SCAN_e": -1.27, "against": "the line of O on the same kind of site in the perfect crystal", "shift_eV": {"r²SCAN": 4.33, "HSE06": 4.47, "PBEsol": 4.08}, "shift_from_the_mean_line_of_all_its_sites_eV": {"r²SCAN": 4.1, "HSE06": 4.22, "PBEsol": 3.86}, "agreement_between_methods": "The three methods agree on the sign. They span 0.39 eV, or 9% of their mean size.", "parts_in_r²SCAN_eV": {"initial_state": 3.56, "screening": 0.77}, "alignment_and_images_included_in_r²SCAN_eV": 0.7, "reference_sites_in_r²SCAN": [{"share": 0.5, "neighbours": "4 Zr at 2.15 to 2.27 Å", "Bader_charge_e": -1.36, "shift_from_the_mean_eV": 0.22}, {"is_this_atom's": true, "share": 0.5, "neighbours": "3 Zr at 2.05 to 2.16 Å", "Bader_charge_e": -1.3, "shift_from_the_mean_eV": -0.22}]}, {"line": "Zr 3d", "atom": "Zr7", "which": "the Zr whose bonds the defect changes most, or one of several such, which is on or near a site of its own, 2.8 Å from the nearest part of the defect", "neighbours_in_r²SCAN": "7 O at 2.00 to 2.54 Å and 1 C at 2.76 Å", "Bader_charge_in_r²SCAN_e": 2.64, "against": "the line of Zr in the perfect crystal", "shift_eV": {"r²SCAN": 0.98, "HSE06": 1.05, "PBEsol": 0.95}, "agreement_between_methods": "The three methods agree on the sign. They span 0.10 eV, or 10% of their mean size.", "parts_in_r²SCAN_eV": {"initial_state": 0.97, "screening": 0.01}, "alignment_and_images_included_in_r²SCAN_eV": 0.68, "reference_sites_in_r²SCAN": [{"neighbours": "7 O at 2.05 to 2.27 Å", "Bader_charge_e": 2.66}]}], "structure_in_r²SCAN": {"shape": "One C lies between the sites, with 3 O at 1.28 to 1.29 Å and 3 Zr at 2.48 to 2.87 Å.", "largest_force_eV_per_Å": 0.03, "triplet_above_the_closed_shell_at_this_structure_and_k_point_eV": 3.92, "nearest_and_most_shifted_atoms": {"columns": "atom, x, y and z (Å from the defect's middle), Bader charge (e), and initial-state shift (eV; O 1s and Zr 3d) from its own site in the perfect crystal, or for one of the defect's own atoms from its reference", "rows": ["C1 0.000 0.000 0.000 +2.27 –", "O2 0.289 1.249 0.016 -1.28 +3.54", "O3 -0.212 -0.749 1.019 -1.29 +3.49", "O4 0.013 -0.585 -1.155 -1.27 +3.56", "Zr5 2.108 0.560 -1.182 +2.59 +0.86", "O6 2.416 -0.928 0.333 -1.35 +0.75", "Zr7 -1.374 -2.307 -0.616 +2.64 +0.97", "Zr8 -1.791 0.244 2.226 +2.66 +0.78", "O9 -2.687 -0.985 0.465 -1.36 +0.76", "O10 -0.055 1.411 2.548 -1.28 +0.46", "O11 -2.346 1.613 0.678 -1.35 +0.70", "O12 -1.848 1.636 -1.949 -1.35 +0.77", "O13 0.442 -3.113 -0.204 -1.30 +0.87", "O14 0.943 1.299 -2.726 -1.31 +0.97", "O15 2.776 1.653 0.562 -1.36 +0.91", "O16 -2.242 -1.055 -2.208 -1.35 +0.81", "O17 2.858 -0.971 -2.298 -1.33 +0.98", "O18 3.445 1.735 -2.071 -1.32 +0.99", "O19 -1.961 -3.637 -1.991 -1.33 +0.93"]}, "primitive_cell_Å": ["5.1534 0.0000 -0.0098", "0.0000 5.2249 0.0000", "-0.8617 0.0000 5.2606"], "supercell_matrix": [[-1, -2, -1], [1, -2, 1], [-2, 1, 1]], "nearest_image_Å": 12.5}, "run_times": ["r²SCAN relaxation in VASP, with core levels and a triplet's single point (145 atoms): 816 s on 16 vCPUs (AMD EPYC).", "r²SCAN relaxation of the perfect cell in VASP, with core levels and Bader charges (144 atoms): 405 s on 16 vCPUs (AMD EPYC).", "r²SCAN single point in VASP, and its Bader charges in critic2, 2 runs (144 to 145 atoms): 312 to 344 s each on 16 vCPUs (AMD EPYC).", "r²SCAN single points without a core hole and with each, in VASP, from a semilocal warm-up, 3 runs (144 to 145 atoms): 577 to 775 s each on 16 vCPUs (AMD EPYC).", "HSE06 single point without a core hole, in VASP, from a semilocal warm-up, 2 runs (144 to 145 atoms): 1,351 to 1,571 s each on 16 vCPUs (AMD EPYC).", "HSE06 single point with a core hole, in VASP, from a semilocal warm-up, 5 runs (144 to 145 atoms): 1,145 to 1,271 s each on 16 vCPUs (AMD EPYC).", "PBEsol single points without a core hole and with each, in VASP, from a semilocal warm-up, 3 runs (144 to 145 atoms): 239 to 523 s each on 16 vCPUs (AMD EPYC, Intel Xeon).", "PBEsol single point without a core hole, in VASP, from a semilocal warm-up (144 atoms): 140 s on 16 vCPUs (AMD EPYC)."]}